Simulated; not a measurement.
{"formula": "Tl2NbSCl5", "space_group": "I4mm", "property": "refractive index and optical absorption", "method": {"name": "r²SCAN+rVV10 by independent particles, moved to HSE06's gap, without excitons, local fields, phonons or spin–orbit coupling", "program": "dft", "known_error": "In our tests on 54 crystals with direct gaps over 1.2 eV, it missed the refractive index measured below the gap by 3% on average, while Abbe numbers were about a quarter too high, and absorption near the edge was often only half the measured."}, "notes": ["If p, d or f levels of Tl form a band edge, spin–orbit coupling mixes them, which can brighten a weak or forbidden transition, though not one that parity forbids.", "The onsets share the error of HSE06's gap. We have no test on such crystals, and in our tests on other compounds of early transition metals HSE06 was usually wider than the measured gap, mostly an edge of absorption, by 0.4 to 1.0 eV.", "In our tests on five halides of Tl or Pb, HSE06's gap with the coupling was 0.4 to 1.0 eV narrower than the measured one.", "The remaining notes are on the crystal's structure and ground state.", "The gap of a halide in r²SCAN+rVV10 is typically 25 to 35% too narrow, by our tests."], "caution": "Some of these results are doubtful; see the notes after them.", "structure": {"cell": {"a": 6.788, "c": 10.201}, "sites": [["Tl", "4b", 0, 0.5, 0], ["Nb", "2a", 0, 0, 0.2327], ["S", "2a", 0, 0, 0.0169], ["Cl", "2a", 0, 0, 0.4907], ["Cl", "8c", 0.248, 0.248, 0.2594]], "relaxed_in": "r²SCAN+rVV10", "starting_structure": "a calculated one from the Alexandria database"}, "values": {"refractive_index_at_long_wavelengths": 2.24, "electronic_permittivity": 5.02, "refractive_index_at_589_nm": 2.37, "refractive_index_at_589_nm_by_polarisation": {"across c": 2.31, "along c": 2.49}, "birefringence_at_long_wavelengths": 0.126, "birefringence_at_589_nm": 0.178, "abbe_number": null, "onset_of_direct_absorption_at_1_per_μm_eV": 3.26, "onset_above_band_gap_eV": 0.76, "onset_of_direct_absorption_at_10_per_μm_eV": 3.48, "direct_absorption_at_589_nm_per_μm": 0, "efficiency_of_an_ideal_solar_cell_0.5_μm_thick_by_direct_absorption_percent": 2.1}, "ground_state": {"method": "r²SCAN+rVV10", "program": "dft", "energy_above_hull_meV_per_atom": 0, "magnetic_order": "none"}, "notes_on_the_results": {"notes": ["Every transition is moved up by 0.80 eV, which makes the least direct gap 2.87 eV, as in HSE06. The band gap in HSE06 is 2.50 eV, and without phonons nothing is absorbed between the two.", "The transition across r²SCAN+rVV10's least direct gap, at Γ, is weak: its Kane energy 2|p|²/m is 0.01 eV, as a mean over polarisations (0.02 across c and 0.00 along c). That is summed over the 2 transitions within about 0.03 eV of the lowest. The first transition at that point whose mean Kane energy is 1 eV or more lies 1.15 eV higher.", "Direct absorption that is under 1 per μm, but can still matter in a thick piece, begins at the least direct gap of 2.87 eV.", "The polarisations' onsets lie close together: their spread, from where one reaches 1 per μm to where all do, is 0.04 eV.", "Up to 10 eV, the mean ε₂, smoothed by 0.1 eV, has peaks of 8.1 at 4.1 eV and 7.5 at 6.9 eV.", "The mean index rises by 0.1233 from 656 to 486 nm, for an Abbe number of 11.1, which doesn't count, since with phonons the crystal would absorb some of that light across its indirect gap.", "Sunlight (AM1.5G) offers 6.2 mA/cm² above the band gap of 2.50 eV, of which a film 500 nm thick on a mirror, with no reflection at its front, absorbs 1.1 by direct transitions. With only the radiative loss of a perfect absorber with that gap, a film's efficiency would be 2.1%. With so indirect a gap a real film also absorbs with a phonon's help, as silicon does, and could be far more efficient."]}, "run_times": {"this_property": ["HSE06 single point with band energies (9 atoms, 75 k-points, bands at 4 k-points): 45 s on 16 vCPUs (Intel Xeon).", "r²SCAN+rVV10 single point with independent-particle optics (9 atoms, 75 k-points, 88 bands, k·p interpolation between the k-points): 38 s on 4 vCPUs (AMD EPYC).", "r²SCAN+rVV10 single point with independent-particle optics (9 atoms, 75 k-points, 1 k-point for the optics, 22 empty bands): 26 s on 4 vCPUs (AMD EPYC).", "Together these used 16 vCPU-minutes."]}}